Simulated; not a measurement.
{"formula": "La6InSn", "space_group": "P4/mmm", "property": "Mössbauer parameters", "of": {"nucleus": "119Sn"}, "method": {"name": "r²SCAN", "program": "dft", "known_error": "In our tests its isomer shifts missed 27 measured ones by 0.12 mm/s on average, and its splittings were typically a quarter off, and too large for tin(II)."}, "notes": ["The parameters are for atoms at rest. Velocities are for the γ ray of 23.87 keV. The splitting has the sign of eQVzz, for the excited level's tabulated quadrupole moment Q of −132 mb (Stone, IAEA, INDC(NDS)-0833, 2021).", "The hyperfine field rests on the calculated magnetic order, leaves out its orbital and dipolar parts, and isn't given as a value. At Sb in Pd₂MnSb it was 15% too large (Phys. Rev. C 13, OSTI 7362589).", "The isomer shift is against CaSnO₃ or SnO₂, from the density at the nucleus by a straight line that is fitted to the measured shifts of 27 sites. How well it ranks similar crystals hasn't been tested.", "Spin–orbit coupling is left out, which can move the gradients at and beside In and Sn. In our tests it moved some heavy elements' by next to nothing, and Bi's in Bi₂Se₃ by over half.", "The gradients are those of the magnetic state, whose order, uneven filling of the orbitals or slight distortion can give a site a gradient or an asymmetry that the structure's symmetry forbids."], "caution": "The crystal's structure or ground state is in some doubt; see the notes after the results.", "structure": {"cell": {"a": 5.068, "c": 10.126}, "sites": [["La", "1a", 0, 0, 0], ["La", "1b", 0, 0, 0.5], ["La", "4i", 0, 0.5, 0.2519], ["In", "1c", 0.5, 0.5, 0], ["Sn", "1d", 0.5, 0.5, 0.5]], "relaxed_in": "r²SCAN", "starting_structure": "a calculated one from the Alexandria database"}, "values": {"sites": {"Sn": {"isomer_shift_mm_per_s": 1.78, "quadrupole_splitting_mm_per_s": -0.02, "Vzz_1e21_V_per_m2": 0.21, "asymmetry": 0, "Vzz_axis": "along c", "contact_hyperfine_field_T": null}}}, "ground_state": {"method": "r²SCAN", "program": "dft", "energy_above_hull_meV_per_atom": 0, "magnetic_order": "ferromagnetic", "kind_of_order_is_decided_in_this_method": false}, "notes_on_the_results": {"notes": ["At Sn the calculation gives a contact hyperfine field of −3.6 T, counted as positive along the crystal's net spin moment.", "By Löwdin's projections, Sn's valence shell holds 1.37 s and 3.02 p electrons, of which the p orbital along the axis of Vzz holds 1.00 electrons, and the two across it 1.01 each on average. These counts move charge from anions to cations, so they compare only between sites with like neighbours, and to about 0.03 electron. In our tests an imbalance of under 0.2 electron followed the gradient poorly. In a few test crystals an s electron was worth about +3.6 mm/s of shift, and a p electron −0.4.", "The remaining notes are on the crystal's structure and ground state.", "The magnetic order is undecided, since the lowest states are too close to rank with confidence. DFT often gives a metal weak moments that the real one lacks, so this one's may not be real."]}, "run_times": {"this_property": ["r²SCAN single point with electric field gradients, 2 runs (8 atoms, spin-polarised): 42 s (810 k-points) and 71 s (1,536 k-points) on 16 vCPUs (AMD EPYC).", "r²SCAN single point (8 atoms, 384 k-points, spin-polarised): 2.1 min on 4 vCPUs (AMD EPYC).", "Together these used 39 vCPU-minutes."]}}